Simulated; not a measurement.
{"fragment": "TiCpCl3", "formula": "TiC5H5Cl3", "covered_by": "C2H5*, 7 in the cell, or 5.0 a nm²", "abbreviations": {"Cp": "cyclopentadienyl, C5H5"}, "face": "Al₃Ti(110)", "about": "Part of a network of reactions for the thermal atomic layer deposition of Al3Ti on itself. The slab was cut from the crystal at rev-vdW-DF2's lattice (a = 3.833, c = 8.610 Å), and is 8.1 Å thick, with its lowest 57% of atoms held and Al outermost. In rev-vdW-DF2 it had the lowest surface energy of 23 endings of 9 low-index faces that aren't polar, each in its smallest cell, at chemical potentials midway between those of the film's equilibria with its two neighbouring solids. In rev-vdW-DF2's tests of this slab with Cl, CO and an adatom, a finer k-mesh than the energies' moved an energy of adsorption by up to 0.03 eV (1.9%), a wider cell (where the site was the same) by 0.007 eV (0.5%), and more held layers by 0.07 eV (4.5%), where the percentages are of those energies' mean size.", "method": "Plane-wave PAW DFT in our DFT code. rev-vdW-DF2 made the structures and vibrations, from starts that learned potentials proposed, and r²SCAN+rVV10, optB88-vdW and RPBE are single points on those structures. optB88-vdW is close kin to rev-vdW-DF2, so their agreement shows little. RPBE has no dispersion, so it binds large fragments too weakly, to the slab and to each other. A star marks what is adsorbed. Energies are electronic, with no zero-point energy unless they say so. PET-MAD ran with D3 dispersion. The slab is Al66Ti18, with its lowest 48 atoms held, in a cell of 1.40 nm² by 30 Å, with a dipole correction. Its k-mesh is 2×2 shifted for structures and 3×3 shifted for energies, which are extrapolated from a Gaussian smearing of 0.2 eV. Each energy had a search for lower electronic states. rev-vdW-DF2's also tested for a magnet, and the other methods have spin only where it found one. In a bond or a structure the slab's atoms are marked (s) and the layer's (l), and z is from the slab's highest atom under the layer alone. Atoms count as bonded within 1.22 times the sum of their covalent radii plus 0.1 Å, and hollows of different stacking aren't told apart. Wavenumbers are with the slab held still, so by the reduced mass the stretch of a bond to one of its atoms is too low, by up to about half where that atom is much the lighter. The layer is held still too, so the stretch of a heavy atom's bond to one of its light atoms can be several times too low. The layer's copies are spectators, and whatever the equation names is added to them. Every structure has that same count, which stay whole on the slab but are arranged anew, and its energy is taken against the layer alone, as its own search arranged it, which needn't be the lowest way. What is added can squeeze the spectators into the rest of a small cell, which can cost more than on a wide face at this coverage. Only a metal atom that is added, bare or in a complex, may bond to spectators, and not if one of its ligands is their like. Any other bond to one counts as another species, and so as another step. Whether such a layer would form, or last at a process's temperature, isn't tested here.", "the_layer_alone_in_rev-vdW-DF2": {"copies_by_their_bonds": {"C to 1 Al": 7}}, "known_errors": ["Against 9 binding energies of H, O and small molecules on Ru, Rh and Ir, derived from measurements, the mean absolute error was 0.33 eV (29% of the mean size) in rev-vdW-DF2, 0.49 (43%) in r²SCAN+rVV10, 0.33 (29%) in optB88-vdW and 0.29 (25%) in RPBE. In rev-vdW-DF2, all of them were too strong. RPBE's error is mostly that of NH₃ and two alkanes, which it binds too weakly or not at all. In rev-vdW-DF2, 7 differences between them of over 0.2 eV (0.61 on average) were 25% off, and 100% had the right sign. So rev-vdW-DF2 missed our pass mark (0.2 eV and 25%, with differences under 50% off and 85% right in sign). Trends between faces are barely tested. No measured case had a halogen, a precursor or a large ligand, or was on Mo or a compound.", "In all 26 whole reactions that were checked against tabulated enthalpies (of metal halides, carbonyls and RuO₄), all four methods put the way from the gaseous precursor to the film too far uphill, by a mean 1.6 to 1.9 eV a molecule (47% to 57% of the mean size). Their spread doesn't show this error, and how it's shared among the steps is unknown.", "That check is of clean faces. Among spectators only two values were checked, water's binding among O on Ru and CO's barrier to burning among O on Rh (with 0.44 of a layer, against the measured 0.5), and the mean absolute error was 0.18 eV (20% of the mean size) in rev-vdW-DF2, 0.33 (37%) in r²SCAN+rVV10, 0.18 (21%) in optB88-vdW and 0.27 (30%) in RPBE. These are too few for a pass.", "A lower arrangement may exist. A fragment that is no step's reactant has seldom had such a start.", "Of 161 random states and tops on covered faces, a search twice as long from another seed found one lower by over 0.1 eV for 29 (18%), by 1.12 eV at most, and only a higher one for 25. It found one for 1 of the 2 that had none.", "In 14 random cases with no spin in the narrower cells, VASP's r²SCAN+rVV10 gave the saddles' heights over their two ends within 0.008 eV of this program's on average (1.0% of their mean size), and 0.04 eV at worst."], "search": "The learned potential PET-MAD relaxed 56 starts, and then 48 changes to the lowest. The starts brought the free molecule down onto the layer or into a hole in it, or took its poses from the clean face, so a lower form may lie behind a barrier. Some were set aside, as one of the slab's atoms left its site (4 starts). Another learned potential relaxed the lowest again. DFT relaxed 5 of the proposed structures.", "reaction": "TiCpCl3(g) → TiCpCl3*", "its_energy_eV": {"covered": {"rev-vdW-DF2": -0.47, "r²SCAN+rVV10": -0.5, "optB88-vdW": -0.65, "RPBE": 0.26, "range": "0.91 eV, 194% of their mean size (0.18 eV without RPBE)", "signs": "differ, but only by RPBE's"}, "clean": {"rev-vdW-DF2": -0.92, "r²SCAN+rVV10": -1.12, "optB88-vdW": -1.07, "RPBE": -0.1}}, "rise_from_the_clean_face_eV": {"rev-vdW-DF2": 0.45, "r²SCAN+rVV10": 0.62, "optB88-vdW": 0.42, "RPBE": 0.37, "range": "0.25 eV, 54% of their mean size (0.20 eV without RPBE)", "signs": "agree"}, "in_rev-vdW-DF2": {"bonded": "it lies clear of the slab", "bonded_on_the_clean_face": "Cl to 1 Al (×2)", "bonds_to_the_slab_Å": "none, and the nearest contact is 4.71 Å", "own_bonds_Å": {"Ti1–C2": 2.37, "Ti1–C4": 2.37, "C2–C4": 1.42, "Ti1–C6": 2.36, "C4–C6": 1.42, "Ti1–C8": 2.37, "C6–C8": 1.42, "Ti1–C10": 2.37, "C2–C10": 1.42, "C8–C10": 1.42, "Ti1–Cl12": 2.23, "Ti1–Cl13": 2.23, "Ti1–Cl14": 2.23}, "bader_charge_e": "not given, as its basins were doubtful", "work_function_eV": {"the_layer_alone": 4.43, "with_it": 4.48}, "wavenumbers_cm-1": "18 25 29 35 38 42 65 120 122 150 156 158 257 285 318 425 431 441 590 592 807 817 828 832 833 908 910 1014 1015 1060 1061 1131 1255 1363 1364 1431 1434 3140 3144 3154 3161 3167", "to_the_nearest_spectators_Å": ["H3–H(l) 2.33", "H3–H(l) 2.48", "Cl14–H(l) 2.94"], "structure_Å": "Ti1 0.00 0.00 6.34; C2 1.87 -0.89 5.19; H3 2.05 -0.57 4.17; C4 1.06 -1.99 5.59; H5 0.52 -2.65 4.92; C6 1.03 -2.02 7.01; H7 0.45 -2.70 7.62; C8 1.84 -0.96 7.49; H9 2.00 -0.69 8.53; C10 2.36 -0.26 6.37; H11 2.98 0.63 6.40; Cl12 0.32 2.00 5.41; Cl13 -0.78 0.47 8.37; Cl14 -1.80 -0.79 5.28; H(l) 1.17 0.49 2.29; H(l) 1.21 -2.14 2.45; H(l) -1.51 -3.33 3.84"}, "notes": ["TiCpCl3* is bound differently on the clean face (Cl to 1 Al (×2)), so the two faces' values are of unlike states."], "doubts": ["Some of these results are doubtful; see the notes after them."], "notes_on_the_results": {"doubts": ["TiCpCl3* on the clean face has a moment in r²SCAN+rVV10 that differs from rev-vdW-DF2's by over 2 μB, so that energy may include the slab's own magnetism."]}, "run_times": ["a search for a fragment's layers with the learned potential PET-MAD (182 atoms): 11,547 s on 16 vCPUs (AMD EPYC).", "anneals by molecular dynamics, and relaxations with a learned potential, and not DFT (133 atoms): 86 s on one shared H100.", "relaxations with a learned potential, and not DFT, 2 runs (133 to 147 atoms): 2 s each on one shared H100.", "rev-vdW-DF2 relaxation of a slab in our DFT code, 9 runs (133 to 147 atoms): 88 to 623 s each on 16 vCPUs (AMD EPYC, Intel Xeon).", "rev-vdW-DF2 single point on a slab in our DFT code, with a search for lower electronic states, 4 runs (133 to 147 atoms): 40 to 333 s each on 16 vCPUs (AMD EPYC, Intel Xeon).", "a search for a fragment's poses with the learned potential PET-MAD (98 atoms): 446 s on 16 vCPUs (AMD EPYC).", "a search for a fragment's poses among spectators with the learned potential PET-MAD (147 atoms): 924 s on 16 vCPUs (Intel Xeon).", "r²SCAN+rVV10 single point on a slab in our DFT code, with a search for lower electronic states, 2 runs (133 to 147 atoms): 169 to 284 s each on 16 vCPUs (AMD EPYC, Intel Xeon).", "optB88-vdW single point on a slab in our DFT code, with a search for lower electronic states, 2 runs (133 to 147 atoms): 55 to 140 s each on 16 vCPUs (AMD EPYC, Intel Xeon).", "RPBE single point on a slab in our DFT code, with a search for lower electronic states, 2 runs (133 to 147 atoms): 42 to 65 s each on 16 vCPUs (AMD EPYC, Intel Xeon).", "rev-vdW-DF2 force constants of an adsorbate by finite differences in our DFT code, 3 runs (147 atoms): 493 to 1,172 s each on 16 vCPUs (AMD EPYC, Intel Xeon)."]}